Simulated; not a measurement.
{"formula": "Cu2OF2", "space_group": "Fddd", "property": "relaxed structure and formation energy", "method": {"name": "r²SCAN", "program": "dft", "known_error": "On oxides and halides in our tests, it missed measured formation enthalpies by 0.07 eV per atom and volumes by 1% on average. Its competing phases and elements may have used any of our builds. Put on one zero, their energies agreed within 0.13 meV per atom in nine of ten, but about one magnetic run in fifty ended in another state."}, "notes": ["The hull is built from a list of measured and predicted phases of these elements, in the same method. Most of those were relaxed by a learned potential and then loosely by DFT, which in a few left the potential's cell as it was.", "In our tests the cohesive energies of 22 transition metals missed by 0.4 eV per atom on average, and a compound carries its elements' errors in proportion.", "The formation energy is relative to fcc Cu, O₂ molecules and F₂ molecules.", "Its gap is called direct or indirect in the zone of the magnetic cell, which is twice as large as the crystal's primitive cell and folds its bands.", "r²SCAN can choose the wrong magnetic order, or give one to a crystal that really has none."], "caution": "Some of these results are doubtful; see the notes after them.", "values": {"formation_energy_eV_per_atom": -1.344, "energy_above_hull_meV_per_atom": 70, "cohesive_energy_eV_per_atom": 3.82, "band_gap_eV": 1.44, "gap_is_direct": false, "least_direct_gap_eV": 1.47, "density_g_per_cm3": 4.12, "volume_Å3_per_atom": 14.6, "magnetic_order": "antiferromagnetic", "kind_of_order_is_decided_in_this_method": true, "net_moment_μB_per_formula_unit": 0.0, "dimensions_of_bonding": 3, "is_polar": false, "nearest_neighbours_Å": {"Cu–O": 1.89, "Cu–F": 1.93}, "neighbours": {"Cu": "2 O at 1.89 Å and 2 F at 1.93 Å [CuO₂F₂ square, angles 85 to 95°]", "O": "4 Cu at 1.89 Å", "F": "2 Cu at 1.93 Å (94° apart)"}, "shortest_distances_of_other_pairs_Å": {"Cu–Cu": 2.82}, "lowest_mixture_of_other_formulas": [{"formula": "CuF2", "space_group": "P2_1/c", "share_of_atoms": 0.6, "formation_energy_eV_per_atom": -1.833, "structure_is_from": "the Materials Project"}, {"formula": "CuO", "space_group": "C2/c", "share_of_atoms": 0.4, "formation_energy_eV_per_atom": -0.771, "structure_is_from": "the Materials Project"}], "energy_above_that_mixture_meV_per_atom": 64}, "structure": {"origin_choice": 2, "cell": {"a": 6.073, "b": 9.506, "c": 10.117}, "sites": [["Cu", "16c", 0, 0, 0], ["O", "8a", 0.125, 0.125, 0.125], ["F", "16g", 0.125, 0.125, 0.3802]], "relaxed_in": "r²SCAN", "before_relaxation": {"source": "a calculated one from the Materials Project", "space_group": "Fddd", "origin_choice": 2, "cell": {"a": 6.728, "b": 9.259, "c": 10.157}, "sites": [["Cu", "16c", 0, 0, 0], ["O", "8a", 0.125, 0.125, 0.125], ["F", "16g", 0.125, 0.125, 0.3805]]}}, "notes_on_the_results": {"notes": ["DFT reaches this structure both by itself and after a learned potential has taken the relaxation's first steps. No distortion of lower symmetry was looked for, except any that an order of spins or orbitals brings, so the crystal may be unstable against one.", "Through its 2 O and 2 F, Cu shares edges with 2 Cu, and corners with 4 Cu (Cu–O–Cu 102 to 133°).", "The crystal lies 70 meV per atom above another structure of this formula, one from our own calculations in space group C2/c. That structure has a formation energy of −1.414 eV per atom and 11.1 Å³ per atom, and is listed with 10 atoms in its primitive cell. On its own mesh of k-points, that structure's gap is 1.2 eV in r²SCAN (a full calculation may find another magnetic order, and a gap that differs by about 1 eV).", "Without a U, the gap in r²SCAN of a compound with moments on an open d shell can be several times too narrow."]}, "run_times": {"relaxation_and_ground_state": ["r²SCAN single point, 19 runs: from 8 s (10 atoms, 5×5×5 k-mesh, light settings) to 24 s (20 atoms, 60 k-points, spin-polarised, light settings) on 4 vCPUs (AMD EPYC), summing to 5.0 min.", "r²SCAN single point, 6 runs (spin-polarised): from 6 s (10 atoms, 192 k-points, light settings) to 18 s (20 atoms, 128 k-points) on 16 vCPUs (AMD EPYC), summing to 55 s.", "r²SCAN relaxation, 4 runs (spin-polarised): from 10 s (20 atoms, 32 k-points, 2 steps) to 14 s (20 atoms, 32 k-points, 7 steps) on 16 vCPUs (AMD EPYC), summing to 49 s.", "r²SCAN relaxation, 2 runs (10 atoms, 4×4×4 k-mesh, spin-polarised): 9 s (2 steps) and 25 s (7 steps) on 4 vCPUs (AMD EPYC).", "r²SCAN single point with band energies, 3 runs (20 atoms, 128 k-points, spin-polarised): from 17 s (bands at 7 k-points) to 25 s (bands at 55 k-points) on 16 vCPUs (AMD EPYC), summing to 62 s.", "Together these used 66 vCPU-minutes."]}}